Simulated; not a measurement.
{"material": "amorphous Mg₀.₆B₀.₄O₁.₂ on GaN", "family": "amorphous insulators on GaN and silicon carbide", "design": {"channel": "GaN", "host": "Mg", "guest": "B", "share": 0.4, "nitrogen": 0}, "what": "one periodic stack of amorphous Mg₀.₆B₀.₄O₁.₂ and GaN(0001), with two interfaces", "formula": "Ga120Mg39B26H18N120O87", "method": "Quenched from the melt with the learned potential PET-MAD, and partly relaxed in r²SCAN with the channel's inner planes held. The barriers use this stack's line-up, HSE06 edges for the channel, and dielectric-dependent PBE0 edges for the vibrating glass. The channel is two mirrored halves, whose backs are capped with hydrogen and face each other across a gap.", "check_against_measurements": {"summary": "Barriers for holes were compared with 18 photoemission values from three groups, mostly of simple oxides on GaN. A change of insulator within one group's values was 0.63 eV off, against 1.03 eV for predicting no change, but among the metal oxides alone it was hardly better than predicting no change. Barriers for electrons failed the same check (1.6 eV off, no better than no change), and oxynitrides, the interface's own dipole and the other properties are unchecked.", "properties": {"barrier for holes": {"bar": "missed, with an error in a change of 0.63 eV, where 0.5 was allowed and predicting no change gives 1.03", "least_change_taken_as_resolved": "0.65 eV"}}, "failed": {"barrier for electrons": "an error in a change of 1.63 eV, against a bar of 0.50 and 1.60 for predicting no change"}}, "known_limit": "Against 12 measured cases on GaN and SiC, ten of this method's conduction edges were within about 0.8 eV, as often high as low. MgO's was about 3 eV too low, and that of an oxide of Al and Ti 1.5 eV too high. So a change in the barrier for electrons between insulators was no better than predicting none.", "caveats": ["By our own rule, a cell is partly crystallised if its cations' strongest Bragg peak is over half a perfect crystal's. Glassy ones have 0.15 to 0.4 of it, and some lie between.", "The hybrid's gaps of these glasses can miss those of real films by about 2 eV either way. Silica's is 9.9 eV against a measured 8.9 (Afanas'ev and Stesmans, 2000), and MgO's barriers on GaN are 2.3 eV for holes and 0.1 for electrons, against a measured 1.2 and 2.8 (Supardan and colleagues, 2019)."], "why_null": "On GaN, this method put the conduction edge about 3 eV too low for MgO, and 1.5 eV too high for an oxide of Al and Ti, so it gives no barrier for electrons for insulators like those.", "against_photoemission": "This very pair wasn't compared. In the check's MgO on GaN, the insulator's conduction edge over the channel's valence edge is 2.91 eV below one group's measured value, and the barrier for holes is 1.12 eV above one group's measured value. This design may miss by another amount.", "quench_ps": 13.8, "partly_crystallised": false, "strongest_bragg_peak_of_the_cations": 0.224, "barriers_ev": {"electrons": null, "holes": 2.087}, "r2scan_gap_at_one_k_point_ev": 2.147, "largest_force_left_ev_angstrom": 0.103, "structure_from_learned_potential": {"lattice_angstrom": [[9.567, 5.524, 0.0], [-9.567, 5.524, 0.0], [0.0, 0.0, 48.157]], "sites_fractional": [["Ga", 0.9989, 0.5, 0.5834], ["Ga", 0.162, 0.8345, 0.5825], ["Ga", 0.0003, 0.0054, 0.5816], ["Ga", 0.1692, 0.342, 0.5847], ["Ga", 0.341, 0.6744, 0.5821], ["Ga", 0.3318, 0.1697, 0.5851], ["Ga", 0.5019, 0.5062, 0.5817], ["Ga", 0.6759, 0.8426, 0.5822], ["Ga", 0.5009, 0.0044, 0.584], ["Ga", 0.6681, 0.3361, 0.5831], ["Ga", 0.8382, 0.6715, 0.581], ["Ga", 0.8361, 0.1632, 0.5803], ["N", 0.1674, 0.6696, 0.5703], ["N", 0.33, 0.0023, 0.5704], ["N", 0.1694, 0.1736, 0.5705], ["N", 0.3359, 0.5057, 0.5686], ["N", 0.5072, 0.8416, 0.5694], ["N", 0.4996, 0.3342, 0.5703], ["N", 0.6713, 0.6724, 0.5693], ["N", 0.8365, 0.0013, 0.5667], ["N", 0.6689, 0.1699, 0.5697], ["N", 0.8339, 0.5021, 0.5692], ["N", 0.0009, 0.8385, 0.5685], ["N", 0.0014, 0.3351, 0.5692], ["Ga", 0.1666, 0.6668, 0.5292], ["Ga", 0.3329, 0.0007, 0.5295], ["Ga", 0.1677, 0.1683, 0.5295], ["Ga", 0.3331, 0.5003, 0.5287], ["Ga", 0.5012, 0.8348, 0.529], ["Ga", 0.4996, 0.3328, 0.5293], ["Ga", 0.6672, 0.6676, 0.5286], ["Ga", 0.8336, 0.9998, 0.5274], ["Ga", 0.6666, 0.1669, 0.529], ["Ga", 0.8334, 0.4996, 0.5287], ["Ga", 0.0003, 0.8343, 0.5282], ["Ga", 0.001, 0.3338, 0.5289], ["N", 0.0, 0.5, 0.5154], ["N", 0.1667, 0.8333, 0.5154], ["N", 0.0, 0.0, 0.5154], ["N", 0.1667, 0.3333, 0.5154], ["N", 0.3333, 0.6667, 0.5154], ["N", 0.3333, 0.1667, 0.5154], ["N", 0.5, 0.5, 0.5154], ["N", 0.6667, 0.8333, 0.5154], ["N", 0.5, 0.0, 0.5154], ["N", 0.6667, 0.3333, 0.5154], ["N", 0.8333, 0.6667, 0.5154], ["N", 0.8333, 0.1667, 0.5154], ["Ga", 0.0, 0.5, 0.4748], ["Ga", 0.1667, 0.8333, 0.4748], ["Ga", 0.0, 0.0, 0.4748], ["Ga", 0.1667, 0.3333, 0.4748], ["Ga", 0.3333, 0.6667, 0.4748], ["Ga", 0.3333, 0.1667, 0.4748], ["Ga", 0.5, 0.5, 0.4748], ["Ga", 0.6667, 0.8333, 0.4748], ["Ga", 0.5, 0.0, 0.4748], ["Ga", 0.6667, 0.3333, 0.4748], ["Ga", 0.8333, 0.6667, 0.4748], ["Ga", 0.8333, 0.1667, 0.4748], ["N", 0.1667, 0.6667, 0.4615], ["N", 0.3333, 1.0, 0.4615], ["N", 0.1667, 0.1667, 0.4615], ["N", 0.3333, 0.5, 0.4615], ["N", 0.5, 0.8333, 0.4615], ["N", 0.5, 0.3333, 0.4615], ["N", 0.6667, 0.6667, 0.4615], ["N", 0.8333, 1.0, 0.4615], ["N", 0.6667, 0.1667, 0.4615], ["N", 0.8333, 0.5, 0.4615], ["N", 0.0, 0.8333, 0.4615], ["N", 1.0, 0.3333, 0.4615], ["Ga", 0.1667, 0.6667, 0.4208], ["Ga", 0.3333, 1.0, 0.4208], ["Ga", 0.1667, 0.1667, 0.4208], ["Ga", 0.3333, 0.5, 0.4208], ["Ga", 0.5, 0.8333, 0.4208], ["Ga", 0.5, 0.3333, 0.4208], ["Ga", 0.6667, 0.6667, 0.4208], ["Ga", 0.8333, 1.0, 0.4208], ["Ga", 0.6667, 0.1667, 0.4208], ["Ga", 0.8333, 0.5, 0.4208], ["Ga", 0.0, 0.8333, 0.4208], ["Ga", 1.0, 0.3333, 0.4208], ["N", 0.0, 0.5, 0.4075], ["N", 0.1667, 0.8333, 0.4075], ["N", 0.0, 0.0, 0.4075], ["N", 0.1667, 0.3333, 0.4075], ["N", 0.3333, 0.6667, 0.4075], ["N", 0.3333, 0.1667, 0.4075], ["N", 0.5, 0.5, 0.4075], ["N", 0.6667, 0.8333, 0.4075], ["N", 0.5, 0.0, 0.4075], ["N", 0.6667, 0.3333, 0.4075], ["N", 0.8333, 0.6667, 0.4075], ["N", 0.8333, 0.1667, 0.4075], ["Ga", 0.0, 0.5, 0.3669], ["Ga", 0.1667, 0.8333, 0.3669], ["Ga", 0.0, 0.0, 0.3669], ["Ga", 0.1667, 0.3333, 0.3669], ["Ga", 0.3333, 0.6667, 0.3669], ["Ga", 0.3333, 0.1667, 0.3669], ["Ga", 0.5, 0.5, 0.3669], ["Ga", 0.6667, 0.8333, 0.3669], ["Ga", 0.5, 0.0, 0.3669], ["Ga", 0.6667, 0.3333, 0.3669], ["Ga", 0.8333, 0.6667, 0.3669], ["Ga", 0.8333, 0.1667, 0.3669], ["N", 0.1667, 0.6667, 0.3536], ["N", 0.3333, 1.0, 0.3536], ["N", 0.1667, 0.1667, 0.3536], ["N", 0.3333, 0.5, 0.3536], ["N", 0.5, 0.8333, 0.3536], ["N", 0.5, 0.3333, 0.3536], ["N", 0.6667, 0.6667, 0.3536], ["N", 0.8333, 1.0, 0.3536], ["N", 0.6667, 0.1667, 0.3536], ["N", 0.8333, 0.5, 0.3536], ["N", 0.0, 0.8333, 0.3536], ["N", 1.0, 0.3333, 0.3536], ["H", 0.3333, 1.0, 0.3324], ["H", 0.1667, 0.1667, 0.3324], ["H", 0.3333, 0.5, 0.3324], ["H", 0.5, 0.8333, 0.3324], ["H", 0.6667, 0.6667, 0.3324], ["H", 0.6667, 0.1667, 0.3324], ["H", 0.8333, 0.5, 0.3324], ["H", 0.0, 0.8333, 0.3324], ["H", 1.0, 0.3333, 0.3324], ["Ga", 0.9983, 0.4946, 0.0014], ["Ga", 0.1648, 0.8265, 0.0], ["Ga", 0.0008, 0.9989, 0.9984], ["Ga", 0.1724, 0.3366, 0.0029], ["Ga", 0.332, 0.6592, 0.0026], ["Ga", 0.3381, 0.1668, 0.0024], ["Ga", 0.498, 0.5015, 0.9998], ["Ga", 0.6711, 0.8319, 0.0008], ["Ga", 0.4982, 0.9938, 0.9977], ["Ga", 0.6595, 0.33, 0.002], ["Ga", 0.8356, 0.6682, 0.9976], ["Ga", 0.8373, 0.1687, 0.0001], ["N", 0.1651, 0.6599, 0.0142], ["N", 0.3333, 0.9959, 0.0129], ["N", 0.1671, 0.1636, 0.0129], ["N", 0.3362, 0.4992, 0.0162], ["N", 0.5002, 0.8298, 0.0132], ["N", 0.4987, 0.3364, 0.0148], ["N", 0.669, 0.6636, 0.0131], ["N", 0.8375, 0.003, 0.0128], ["N", 0.666, 0.1637, 0.0122], ["N", 0.8316, 0.4981, 0.0122], ["N", 0.9991, 0.8335, 0.0128], ["N", 0.0019, 0.3314, 0.0143], ["Ga", 0.1666, 0.666, 0.0544], ["Ga", 0.3336, 0.9987, 0.0536], ["Ga", 0.1661, 0.1654, 0.0539], ["Ga", 0.3345, 0.5003, 0.0554], ["Ga", 0.5004, 0.8334, 0.0537], ["Ga", 0.4998, 0.3346, 0.0548], ["Ga", 0.6671, 0.6658, 0.0535], ["Ga", 0.8344, 0.0005, 0.0537], ["Ga", 0.6662, 0.1654, 0.0535], ["Ga", 0.8332, 0.5008, 0.0536], ["Ga", 0.9994, 0.8333, 0.0533], ["Ga", 0.0001, 0.3331, 0.0546], ["N", 0.0, 0.5, 0.0672], ["N", 0.1667, 0.8333, 0.0672], ["N", 0.0, 0.0, 0.0672], ["N", 0.1667, 0.3333, 0.0672], ["N", 0.3333, 0.6667, 0.0672], ["N", 0.3333, 0.1667, 0.0672], ["N", 0.5, 0.5, 0.0672], ["N", 0.6667, 0.8333, 0.0672], ["N", 0.5, 0.0, 0.0672], ["N", 0.6667, 0.3333, 0.0672], ["N", 0.8333, 0.6667, 0.0672], ["N", 0.8333, 0.1667, 0.0672], ["Ga", 0.0, 0.5, 0.1079], ["Ga", 0.1667, 0.8333, 0.1079], ["Ga", 0.0, 0.0, 0.1079], ["Ga", 0.1667, 0.3333, 0.1079], ["Ga", 0.3333, 0.6667, 0.1079], ["Ga", 0.3333, 0.1667, 0.1079], ["Ga", 0.5, 0.5, 0.1079], ["Ga", 0.6667, 0.8333, 0.1079], ["Ga", 0.5, 0.0, 0.1079], ["Ga", 0.6667, 0.3333, 0.1079], ["Ga", 0.8333, 0.6667, 0.1079], ["Ga", 0.8333, 0.1667, 0.1079], ["N", 0.1667, 0.6667, 0.1212], ["N", 0.3333, 1.0, 0.1212], ["N", 0.1667, 0.1667, 0.1212], ["N", 0.3333, 0.5, 0.1212], ["N", 0.5, 0.8333, 0.1212], ["N", 0.5, 0.3333, 0.1212], ["N", 0.6667, 0.6667, 0.1212], ["N", 0.8333, 1.0, 0.1212], ["N", 0.6667, 0.1667, 0.1212], ["N", 0.8333, 0.5, 0.1212], ["N", 0.0, 0.8333, 0.1212], ["N", 1.0, 0.3333, 0.1212], ["Ga", 0.1667, 0.6667, 0.1618], ["Ga", 0.3333, 1.0, 0.1618], ["Ga", 0.1667, 0.1667, 0.1618], ["Ga", 0.3333, 0.5, 0.1618], ["Ga", 0.5, 0.8333, 0.1618], ["Ga", 0.5, 0.3333, 0.1618], ["Ga", 0.6667, 0.6667, 0.1618], ["Ga", 0.8333, 1.0, 0.1618], ["Ga", 0.6667, 0.1667, 0.1618], ["Ga", 0.8333, 0.5, 0.1618], ["Ga", 0.0, 0.8333, 0.1618], ["Ga", 1.0, 0.3333, 0.1618], ["N", 0.0, 0.5, 0.1751], ["N", 0.1667, 0.8333, 0.1751], ["N", 0.0, 0.0, 0.1751], ["N", 0.1667, 0.3333, 0.1751], ["N", 0.3333, 0.6667, 0.1751], ["N", 0.3333, 0.1667, 0.1751], ["N", 0.5, 0.5, 0.1751], ["N", 0.6667, 0.8333, 0.1751], ["N", 0.5, 0.0, 0.1751], ["N", 0.6667, 0.3333, 0.1751], ["N", 0.8333, 0.6667, 0.1751], ["N", 0.8333, 0.1667, 0.1751], ["Ga", 0.0, 0.5, 0.2157], ["Ga", 0.1667, 0.8333, 0.2157], ["Ga", 0.0, 0.0, 0.2157], ["Ga", 0.1667, 0.3333, 0.2157], ["Ga", 0.3333, 0.6667, 0.2157], ["Ga", 0.3333, 0.1667, 0.2157], ["Ga", 0.5, 0.5, 0.2157], ["Ga", 0.6667, 0.8333, 0.2157], ["Ga", 0.5, 0.0, 0.2157], ["Ga", 0.6667, 0.3333, 0.2157], ["Ga", 0.8333, 0.6667, 0.2157], ["Ga", 0.8333, 0.1667, 0.2157], ["N", 0.1667, 0.6667, 0.229], ["N", 0.3333, 1.0, 0.229], ["N", 0.1667, 0.1667, 0.229], ["N", 0.3333, 0.5, 0.229], ["N", 0.5, 0.8333, 0.229], ["N", 0.5, 0.3333, 0.229], ["N", 0.6667, 0.6667, 0.229], ["N", 0.8333, 1.0, 0.229], ["N", 0.6667, 0.1667, 0.229], ["N", 0.8333, 0.5, 0.229], ["N", 0.0, 0.8333, 0.229], ["N", 1.0, 0.3333, 0.229], ["H", 0.3333, 1.0, 0.2502], ["H", 0.1667, 0.1667, 0.2502], ["H", 0.3333, 0.5, 0.2502], ["H", 0.5, 0.8333, 0.2502], ["H", 0.6667, 0.6667, 0.2502], ["H", 0.6667, 0.1667, 0.2502], ["H", 0.8333, 0.5, 0.2502], ["H", 0.0, 0.8333, 0.2502], ["H", 1.0, 0.3333, 0.2502], ["O", 0.2781, 0.9631, 0.6727], ["Mg", 0.6773, 0.5196, 0.6378], ["O", 0.6198, 0.3227, 0.9638], ["O", 0.8309, 0.3311, 0.9253], ["Mg", 0.3492, 0.3672, 0.6374], ["Mg", 0.8274, 0.3353, 0.8857], ["Mg", 0.6676, 0.677, 0.9367], ["O", 0.2396, 0.4119, 0.8195], ["O", 0.5747, 0.0583, 0.8375], ["B", 0.4277, 0.756, 0.7725], ["O", 0.5821, 0.4144, 0.672], ["O", 0.9832, 0.1725, 0.7384], ["O", 0.2053, 0.095, 0.82], ["Mg", 0.3234, 0.1093, 0.8992], ["O", 0.6753, 0.3387, 0.6224], ["O", 0.553, 0.5271, 0.7131], ["B", 0.9421, 0.1138, 0.765], ["O", 0.6842, 0.5303, 0.9152], ["Mg", 0.543, 0.0504, 0.9233], ["O", 0.7505, 0.8312, 0.711], ["Mg", 0.3691, 0.8593, 0.6439], ["O", 0.8857, 0.7085, 0.8492], ["O", 0.4851, 0.1445, 0.8001], ["Mg", 0.449, 0.6327, 0.8823], ["O", 0.6837, 0.8374, 0.9633], ["Mg", 0.5788, 0.3474, 0.8019], ["O", 0.3189, 0.6236, 0.9636], ["Mg", 0.5506, 0.7092, 0.7211], ["Mg", 0.1279, 0.773, 0.6875], ["Mg", 0.6905, 0.3362, 0.6901], ["Mg", 0.5015, 0.1809, 0.6395], ["O", 0.3576, 0.6949, 0.6201], ["B", 0.1017, 0.3095, 0.7372], ["O", 0.3474, 0.1721, 0.8613], ["O", 0.5102, 0.1513, 0.6804], ["B", 0.8729, 0.7573, 0.8234], ["B", 0.2871, 0.0853, 0.8389], ["O", 0.7628, 0.7815, 0.8209], ["O", 0.3895, 0.9466, 0.8951], ["O", 0.1159, 0.8296, 0.6217], ["Mg", 0.8336, 0.3, 0.6329], ["O", 0.8565, 0.0141, 0.6593], ["O", 0.9783, 0.438, 0.8614], ["O", 0.3319, 0.9836, 0.8328], ["O", 0.1792, 0.9235, 0.9135], ["B", 0.2204, 0.7796, 0.7495], ["O", 0.4814, 0.0173, 0.621], ["O", 0.1739, 0.6038, 0.812], ["O", 0.1964, 0.3805, 0.6218], ["Mg", 0.8172, 0.8242, 0.6734], ["O", 0.9419, 0.5227, 0.773], ["Mg", 0.5381, 0.7129, 0.6394], ["O", 0.5376, 0.7309, 0.9165], ["Mg", 0.4978, 0.8012, 0.9491], ["O", 0.9796, 0.7837, 0.6621], ["O", 0.6914, 0.4441, 0.7696], ["O", 0.2968, 0.3063, 0.7821], ["Mg", 0.7405, 0.7583, 0.8634], ["O", 0.7868, 0.4463, 0.8122], ["Mg", 0.41, 0.3706, 0.8573], ["Mg", 0.2823, 0.0329, 0.7896], ["O", 0.3854, 0.4488, 0.6752], ["O", 0.6104, 0.8304, 0.8725], ["Mg", 0.7764, 0.4756, 0.9418], ["B", 0.4915, 0.2387, 0.9501], ["B", 0.6595, 0.4957, 0.8881], ["O", 0.4905, 0.9672, 0.9605], ["O", 0.3262, 0.1796, 0.6251], ["B", 0.5492, 0.5203, 0.6812], ["O", 0.838, 0.1324, 0.6184], ["Mg", 0.1926, 0.1875, 0.9487], ["Mg", 0.1256, 0.0905, 0.7174], ["O", 0.7975, 0.7417, 0.7526], ["O", 0.8691, 0.1983, 0.9607], ["Mg", 0.026, 0.8399, 0.9423], ["B", 0.3651, 0.719, 0.6823], ["B", 0.1668, 0.1882, 0.7795], ["O", 0.2097, 0.7198, 0.9104], ["Mg", 0.1514, 0.0136, 0.6447], ["Mg", 0.7163, 0.5474, 0.7357], ["O", 0.3061, 0.4832, 0.9242], ["O", 0.9741, 0.0046, 0.6196], ["B", 0.313, 0.684, 0.8207], ["B", 0.3308, 0.3782, 0.8076], ["Mg", 0.0067, 0.8684, 0.765], ["B", 0.3731, 0.0824, 0.6881], ["O", 0.833, 0.6659, 0.959], ["O", 0.039, 0.4348, 0.6981], ["B", 0.254, 0.8557, 0.9063], ["Mg", 0.2301, 0.462, 0.6956], ["O", 0.0477, 0.1999, 0.7854], ["Mg", 0.4776, 0.899, 0.8618], ["B", 0.9876, 0.1195, 0.6686], ["Mg", 0.1145, 0.4195, 0.7903], ["B", 0.8432, 0.0074, 0.6282], ["O", 0.1391, 0.7226, 0.7268], ["O", 0.579, 0.5409, 0.8733], ["O", 0.2879, 0.4293, 0.8777], ["O", 0.5352, 0.7457, 0.762], ["O", 0.4833, 0.811, 0.6689], ["Mg", 0.9875, 0.5102, 0.7312], ["Mg", 0.1597, 0.6356, 0.9457], ["B", 0.2767, 0.3802, 0.905], ["O", 0.3349, 0.7654, 0.7551], ["Mg", 0.3909, 0.3341, 0.7076], ["O", 0.9929, 0.4804, 0.6213], ["Mg", 0.0684, 0.6841, 0.7961], ["O", 0.7133, 0.8722, 0.6208], ["Mg", 0.1669, 0.4832, 0.8526], ["O", 0.8152, 0.4818, 0.7147], ["O", 0.0142, 0.0107, 0.9586], ["B", 0.9529, 0.3268, 0.6817], ["O", 0.3637, 0.1908, 0.9638], ["O", 0.1064, 0.4198, 0.7502], ["O", 0.5178, 0.5242, 0.6196], ["O", 0.6361, 0.6503, 0.6668], ["O", 0.6754, 0.9882, 0.9141], ["O", 0.1551, 0.0768, 0.765], ["O", 0.4715, 0.521, 0.9621], ["O", 0.4177, 0.7568, 0.8017], ["O", 0.127, 0.7719, 0.9646], ["Mg", 0.8247, 0.9917, 0.9392], ["B", 0.8096, 0.4721, 0.7841], ["Mg", 0.8676, 0.5228, 0.8477], ["O", 0.8353, 0.994, 0.771], ["O", 0.8237, 0.2911, 0.6729], ["O", 0.3652, 0.6534, 0.7059], ["O", 0.2097, 0.3125, 0.7221], ["Mg", 0.7101, 0.8083, 0.7834], ["O", 0.9745, 0.4567, 0.9618], ["B", 0.3314, 0.4914, 0.9539], ["O", 0.234, 0.6837, 0.6692], ["O", 0.4934, 0.2003, 0.9237], ["B", 0.8934, 0.3229, 0.949], ["O", 0.0216, 0.2568, 0.6716], ["O", 0.0856, 0.0864, 0.676], ["B", 0.8425, 0.8282, 0.7288], ["O", 0.3237, 0.1341, 0.7087], ["O", 0.7144, 0.4215, 0.8754], ["B", 0.4778, 0.0674, 0.8234], ["O", 0.341, 0.6865, 0.8486], ["O", 0.7839, 0.8464, 0.907], ["O", 0.8591, 0.6704, 0.6205], ["Mg", 0.1791, 0.5416, 0.6349], ["B", 0.6543, 0.8558, 0.9019], ["O", 0.4557, 0.4088, 0.8186], ["O", 0.2153, 0.3607, 0.9656], ["O", 0.9644, 0.7782, 0.8023], ["O", 0.1822, 0.8435, 0.7701], ["O", 0.9844, 0.8963, 0.7245], ["B", 0.9829, 0.7561, 0.6342], ["O", 0.2494, 0.2483, 0.911]]}, "structure_after_r2scan": {"lattice_angstrom": [[9.567, 5.524, 0.0], [-9.567, 5.524, 0.0], [0.0, 0.0, 48.157]], "sites_fractional": [["Ga", 0.0004, 0.4996, 0.5835], ["Ga", 0.1622, 0.8332, 0.5825], ["Ga", 0.9999, 0.0036, 0.5818], ["Ga", 0.1693, 0.3405, 0.5849], ["Ga", 0.3414, 0.673, 0.5824], ["Ga", 0.3317, 0.1684, 0.585], ["Ga", 0.5023, 0.5045, 0.582], ["Ga", 0.6751, 0.8407, 0.5817], ["Ga", 0.5004, 0.0026, 0.5836], ["Ga", 0.669, 0.3349, 0.583], ["Ga", 0.8383, 0.6703, 0.5812], ["Ga", 0.8361, 0.161, 0.5805], ["N", 0.1684, 0.669, 0.5704], ["N", 0.3296, 0.0011, 0.5703], ["N", 0.1691, 0.1721, 0.5706], ["N", 0.3363, 0.5044, 0.5689], ["N", 0.5067, 0.84, 0.5693], ["N", 0.5001, 0.3329, 0.5704], ["N", 0.6712, 0.6705, 0.5693], ["N", 0.8369, 0.0001, 0.5666], ["N", 0.6693, 0.1684, 0.5697], ["N", 0.835, 0.5015, 0.5693], ["N", 0.0009, 0.8372, 0.5685], ["N", 0.0014, 0.3337, 0.5694], ["Ga", 0.1668, 0.6668, 0.5293], ["Ga", 0.3327, 0.0006, 0.5294], ["Ga", 0.1676, 0.1682, 0.5296], ["Ga", 0.3332, 0.5002, 0.5289], ["Ga", 0.501, 0.8345, 0.5289], ["Ga", 0.4996, 0.3327, 0.5294], ["Ga", 0.6672, 0.6673, 0.5287], ["Ga", 0.8337, 0.9998, 0.5274], ["Ga", 0.6667, 0.1667, 0.529], ["Ga", 0.8336, 0.4997, 0.5288], ["Ga", 0.0002, 0.8342, 0.5283], ["Ga", 0.001, 0.3337, 0.5291], ["N", 0.0, 0.5, 0.5154], ["N", 0.1667, 0.8333, 0.5154], ["N", 0.0, 0.0, 0.5154], ["N", 0.1667, 0.3333, 0.5154], ["N", 0.3333, 0.6667, 0.5154], ["N", 0.3333, 0.1667, 0.5154], ["N", 0.5, 0.5, 0.5154], ["N", 0.6667, 0.8333, 0.5154], ["N", 0.5, 0.0, 0.5154], ["N", 0.6667, 0.3333, 0.5154], ["N", 0.8333, 0.6667, 0.5154], ["N", 0.8333, 0.1667, 0.5154], ["Ga", 0.0, 0.5, 0.4748], ["Ga", 0.1667, 0.8333, 0.4748], ["Ga", 0.0, 0.0, 0.4748], ["Ga", 0.1667, 0.3333, 0.4748], ["Ga", 0.3333, 0.6667, 0.4748], ["Ga", 0.3333, 0.1667, 0.4748], ["Ga", 0.5, 0.5, 0.4748], ["Ga", 0.6667, 0.8333, 0.4748], ["Ga", 0.5, 0.0, 0.4748], ["Ga", 0.6667, 0.3333, 0.4748], ["Ga", 0.8333, 0.6667, 0.4748], ["Ga", 0.8333, 0.1667, 0.4748], ["N", 0.1667, 0.6667, 0.4615], ["N", 0.3333, 1.0, 0.4615], ["N", 0.1667, 0.1667, 0.4615], ["N", 0.3333, 0.5, 0.4615], ["N", 0.5, 0.8333, 0.4615], ["N", 0.5, 0.3333, 0.4615], ["N", 0.6667, 0.6667, 0.4615], ["N", 0.8333, 1.0, 0.4615], ["N", 0.6667, 0.1667, 0.4615], ["N", 0.8333, 0.5, 0.4615], ["N", 0.0, 0.8333, 0.4615], ["N", 1.0, 0.3333, 0.4615], ["Ga", 0.1667, 0.6667, 0.4208], ["Ga", 0.3333, 1.0, 0.4208], ["Ga", 0.1667, 0.1667, 0.4208], ["Ga", 0.3333, 0.5, 0.4208], ["Ga", 0.5, 0.8333, 0.4208], ["Ga", 0.5, 0.3333, 0.4208], ["Ga", 0.6667, 0.6667, 0.4208], ["Ga", 0.8333, 1.0, 0.4208], ["Ga", 0.6667, 0.1667, 0.4208], ["Ga", 0.8333, 0.5, 0.4208], ["Ga", 0.0, 0.8333, 0.4208], ["Ga", 1.0, 0.3333, 0.4208], ["N", 0.0, 0.5, 0.4075], ["N", 0.1667, 0.8333, 0.4075], ["N", 0.0, 0.0, 0.4075], ["N", 0.1667, 0.3333, 0.4075], ["N", 0.3333, 0.6667, 0.4075], ["N", 0.3333, 0.1667, 0.4075], ["N", 0.5, 0.5, 0.4075], ["N", 0.6667, 0.8333, 0.4075], ["N", 0.5, 0.0, 0.4075], ["N", 0.6667, 0.3333, 0.4075], ["N", 0.8333, 0.6667, 0.4075], ["N", 0.8333, 0.1667, 0.4075], ["Ga", 0.0, 0.5, 0.3669], ["Ga", 0.1667, 0.8333, 0.3669], ["Ga", 0.0, 0.0, 0.3669], ["Ga", 0.1667, 0.3333, 0.3669], ["Ga", 0.3333, 0.6667, 0.3669], ["Ga", 0.3333, 0.1667, 0.3669], ["Ga", 0.5, 0.5, 0.3669], ["Ga", 0.6667, 0.8333, 0.3669], ["Ga", 0.5, 0.0, 0.3669], ["Ga", 0.6667, 0.3333, 0.3669], ["Ga", 0.8333, 0.6667, 0.3669], ["Ga", 0.8333, 0.1667, 0.3669], ["N", 0.1667, 0.6667, 0.3536], ["N", 0.3333, 1.0, 0.3536], ["N", 0.1667, 0.1667, 0.3536], ["N", 0.3333, 0.5, 0.3536], ["N", 0.5, 0.8333, 0.3536], ["N", 0.5, 0.3333, 0.3536], ["N", 0.6667, 0.6667, 0.3536], ["N", 0.8333, 1.0, 0.3536], ["N", 0.6667, 0.1667, 0.3536], ["N", 0.8333, 0.5, 0.3536], ["N", 0.0, 0.8333, 0.3536], ["N", 1.0, 0.3333, 0.3536], ["H", 0.3333, 1.0, 0.3324], ["H", 0.1667, 0.1667, 0.3324], ["H", 0.3333, 0.5, 0.3324], ["H", 0.5, 0.8333, 0.3324], ["H", 0.6667, 0.6667, 0.3324], ["H", 0.6667, 0.1667, 0.3324], ["H", 0.8333, 0.5, 0.3324], ["H", 0.0, 0.8333, 0.3324], ["H", 1.0, 0.3333, 0.3324], ["Ga", 0.993, 0.4922, 0.9998], ["Ga", 0.1622, 0.8243, 0.9995], ["Ga", 0.9984, 0.9982, 0.9984], ["Ga", 0.1706, 0.337, 0.0026], ["Ga", 0.3297, 0.6592, 0.0018], ["Ga", 0.3362, 0.1665, 0.0024], ["Ga", 0.4954, 0.5011, 0.9993], ["Ga", 0.6678, 0.8307, 0.0004], ["Ga", 0.4967, 0.9942, 0.9981], ["Ga", 0.6577, 0.3308, 0.0019], ["Ga", 0.8327, 0.667, 0.9973], ["Ga", 0.8343, 0.1675, 0.9994], ["N", 0.1614, 0.657, 0.0136], ["N", 0.3306, 0.9949, 0.0127], ["N", 0.1654, 0.164, 0.0128], ["N", 0.3345, 0.4997, 0.0158], ["N", 0.4978, 0.8291, 0.0131], ["N", 0.4967, 0.3364, 0.0148], ["N", 0.6665, 0.6629, 0.0129], ["N", 0.8346, 0.0021, 0.0126], ["N", 0.6649, 0.1646, 0.0122], ["N", 0.8301, 0.4979, 0.0122], ["N", 0.9974, 0.8326, 0.0126], ["N", 0.9992, 0.3312, 0.0135], ["Ga", 0.166, 0.6653, 0.054], ["Ga", 0.3331, 0.9985, 0.0535], ["Ga", 0.1659, 0.1655, 0.0538], ["Ga", 0.3345, 0.5006, 0.0551], ["Ga", 0.4999, 0.833, 0.0536], ["Ga", 0.4996, 0.3348, 0.0546], ["Ga", 0.6668, 0.6657, 0.0533], ["Ga", 0.834, 0.0005, 0.0535], ["Ga", 0.6662, 0.1657, 0.0534], ["Ga", 0.8333, 0.5009, 0.0534], ["Ga", 0.9992, 0.8332, 0.0532], ["Ga", 0.9997, 0.3334, 0.0541], ["N", 0.0, 0.5, 0.0672], ["N", 0.1667, 0.8333, 0.0672], ["N", 0.0, 0.0, 0.0672], ["N", 0.1667, 0.3333, 0.0672], ["N", 0.3333, 0.6667, 0.0672], ["N", 0.3333, 0.1667, 0.0672], ["N", 0.5, 0.5, 0.0672], ["N", 0.6667, 0.8333, 0.0672], ["N", 0.5, 0.0, 0.0672], ["N", 0.6667, 0.3333, 0.0672], ["N", 0.8333, 0.6667, 0.0672], ["N", 0.8333, 0.1667, 0.0672], ["Ga", 0.0, 0.5, 0.1079], ["Ga", 0.1667, 0.8333, 0.1079], ["Ga", 0.0, 0.0, 0.1079], ["Ga", 0.1667, 0.3333, 0.1079], ["Ga", 0.3333, 0.6667, 0.1079], ["Ga", 0.3333, 0.1667, 0.1079], ["Ga", 0.5, 0.5, 0.1079], ["Ga", 0.6667, 0.8333, 0.1079], ["Ga", 0.5, 0.0, 0.1079], ["Ga", 0.6667, 0.3333, 0.1079], ["Ga", 0.8333, 0.6667, 0.1079], ["Ga", 0.8333, 0.1667, 0.1079], ["N", 0.1667, 0.6667, 0.1212], ["N", 0.3333, 1.0, 0.1212], ["N", 0.1667, 0.1667, 0.1212], ["N", 0.3333, 0.5, 0.1212], ["N", 0.5, 0.8333, 0.1212], ["N", 0.5, 0.3333, 0.1212], ["N", 0.6667, 0.6667, 0.1212], ["N", 0.8333, 1.0, 0.1212], ["N", 0.6667, 0.1667, 0.1212], ["N", 0.8333, 0.5, 0.1212], ["N", 0.0, 0.8333, 0.1212], ["N", 1.0, 0.3333, 0.1212], ["Ga", 0.1667, 0.6667, 0.1618], ["Ga", 0.3333, 1.0, 0.1618], ["Ga", 0.1667, 0.1667, 0.1618], ["Ga", 0.3333, 0.5, 0.1618], ["Ga", 0.5, 0.8333, 0.1618], ["Ga", 0.5, 0.3333, 0.1618], ["Ga", 0.6667, 0.6667, 0.1618], ["Ga", 0.8333, 1.0, 0.1618], ["Ga", 0.6667, 0.1667, 0.1618], ["Ga", 0.8333, 0.5, 0.1618], ["Ga", 0.0, 0.8333, 0.1618], ["Ga", 1.0, 0.3333, 0.1618], ["N", 0.0, 0.5, 0.1751], ["N", 0.1667, 0.8333, 0.1751], ["N", 0.0, 0.0, 0.1751], ["N", 0.1667, 0.3333, 0.1751], ["N", 0.3333, 0.6667, 0.1751], ["N", 0.3333, 0.1667, 0.1751], ["N", 0.5, 0.5, 0.1751], ["N", 0.6667, 0.8333, 0.1751], ["N", 0.5, 0.0, 0.1751], ["N", 0.6667, 0.3333, 0.1751], ["N", 0.8333, 0.6667, 0.1751], ["N", 0.8333, 0.1667, 0.1751], ["Ga", 0.0, 0.5, 0.2157], ["Ga", 0.1667, 0.8333, 0.2157], ["Ga", 0.0, 0.0, 0.2157], ["Ga", 0.1667, 0.3333, 0.2157], ["Ga", 0.3333, 0.6667, 0.2157], ["Ga", 0.3333, 0.1667, 0.2157], ["Ga", 0.5, 0.5, 0.2157], ["Ga", 0.6667, 0.8333, 0.2157], ["Ga", 0.5, 0.0, 0.2157], ["Ga", 0.6667, 0.3333, 0.2157], ["Ga", 0.8333, 0.6667, 0.2157], ["Ga", 0.8333, 0.1667, 0.2157], ["N", 0.1667, 0.6667, 0.229], ["N", 0.3333, 1.0, 0.229], ["N", 0.1667, 0.1667, 0.229], ["N", 0.3333, 0.5, 0.229], ["N", 0.5, 0.8333, 0.229], ["N", 0.5, 0.3333, 0.229], ["N", 0.6667, 0.6667, 0.229], ["N", 0.8333, 1.0, 0.229], ["N", 0.6667, 0.1667, 0.229], ["N", 0.8333, 0.5, 0.229], ["N", 0.0, 0.8333, 0.229], ["N", 1.0, 0.3333, 0.229], ["H", 0.3333, 1.0, 0.2502], ["H", 0.1667, 0.1667, 0.2502], ["H", 0.3333, 0.5, 0.2502], ["H", 0.5, 0.8333, 0.2502], ["H", 0.6667, 0.6667, 0.2502], ["H", 0.6667, 0.1667, 0.2502], ["H", 0.8333, 0.5, 0.2502], ["H", 0.0, 0.8333, 0.2502], ["H", 1.0, 0.3333, 0.2502], ["O", 0.2808, 0.9553, 0.6726], ["Mg", 0.6797, 0.5153, 0.6385], ["O", 0.6194, 0.3285, 0.9638], ["O", 0.8064, 0.3051, 0.9228], ["Mg", 0.3496, 0.3652, 0.6382], ["Mg", 0.7828, 0.2876, 0.878], ["Mg", 0.6626, 0.6719, 0.9366], ["O", 0.251, 0.4222, 0.8172], ["O", 0.6284, 0.1283, 0.8538], ["B", 0.437, 0.7503, 0.7753], ["O", 0.5857, 0.4081, 0.6729], ["O", 0.9896, 0.1608, 0.7398], ["O", 0.2261, 0.051, 0.8217], ["Mg", 0.3211, 0.1102, 0.9014], ["O", 0.6773, 0.3359, 0.6221], ["O", 0.561, 0.5215, 0.7142], ["B", 0.9721, 0.1065, 0.7666], ["O", 0.6978, 0.5368, 0.9139], ["Mg", 0.5547, 0.069, 0.9255], ["O", 0.7692, 0.8269, 0.7123], ["Mg", 0.3777, 0.8573, 0.6444], ["O", 0.898, 0.7189, 0.8522], ["O", 0.5315, 0.1725, 0.8101], ["Mg", 0.4512, 0.6351, 0.8805], ["O", 0.678, 0.8345, 0.9629], ["Mg", 0.6131, 0.3768, 0.8097], ["O", 0.3157, 0.6243, 0.9628], ["Mg", 0.5691, 0.7076, 0.7234], ["Mg", 0.1356, 0.7648, 0.6889], ["Mg", 0.6937, 0.3257, 0.6906], ["Mg", 0.5037, 0.1783, 0.639], ["O", 0.3599, 0.6918, 0.6204], ["B", 0.1071, 0.298, 0.7374], ["O", 0.3534, 0.1687, 0.863], ["O", 0.5144, 0.1425, 0.6795], ["B", 0.8807, 0.7592, 0.826], ["B", 0.3126, 0.0708, 0.8423], ["O", 0.7673, 0.7784, 0.8229], ["O", 0.3878, 0.9488, 0.8997], ["O", 0.1149, 0.8253, 0.6217], ["Mg", 0.8371, 0.2992, 0.6328], ["O", 0.8481, 0.0011, 0.6593], ["O", 0.9698, 0.4207, 0.8632], ["O", 0.3911, 0.9939, 0.8409], ["O", 0.172, 0.9257, 0.9143], ["B", 0.2272, 0.7691, 0.7518], ["O", 0.4791, 0.0137, 0.6205], ["O", 0.1809, 0.6099, 0.8143], ["O", 0.1975, 0.3784, 0.6221], ["Mg", 0.8273, 0.8174, 0.6744], ["O", 0.9607, 0.5117, 0.7747], ["Mg", 0.5447, 0.7092, 0.6398], ["O", 0.5338, 0.7265, 0.9156], ["Mg", 0.4974, 0.8077, 0.9473], ["O", 0.9806, 0.7644, 0.6629], ["O", 0.7083, 0.4367, 0.7735], ["O", 0.3281, 0.3116, 0.7841], ["Mg", 0.7497, 0.7679, 0.8656], ["O", 0.8241, 0.4751, 0.8154], ["Mg", 0.4148, 0.3674, 0.8599], ["Mg", 0.3233, 0.0401, 0.7899], ["O", 0.3909, 0.4482, 0.6761], ["O", 0.6136, 0.837, 0.8724], ["Mg", 0.7809, 0.4727, 0.9405], ["B", 0.4906, 0.2461, 0.9505], ["B", 0.6618, 0.4993, 0.8871], ["O", 0.4916, 0.9719, 0.961], ["O", 0.3269, 0.1771, 0.6253], ["B", 0.5565, 0.5169, 0.6823], ["O", 0.8381, 0.1288, 0.6186], ["Mg", 0.1876, 0.1877, 0.9489], ["Mg", 0.1322, 0.0788, 0.717], ["O", 0.7998, 0.7241, 0.7533], ["O", 0.8592, 0.1889, 0.9598], ["Mg", 0.0187, 0.8361, 0.9428], ["B", 0.3818, 0.722, 0.6833], ["B", 0.2001, 0.1981, 0.779], ["O", 0.1946, 0.7186, 0.9096], ["Mg", 0.1527, 0.007, 0.6446], ["Mg", 0.7186, 0.5296, 0.7384], ["O", 0.2999, 0.4835, 0.9238], ["O", 0.9733, 0.0008, 0.6198], ["B", 0.3197, 0.6847, 0.8232], ["B", 0.3484, 0.3903, 0.8085], ["Mg", 0.0248, 0.886, 0.7695], ["B", 0.3777, 0.0751, 0.6874], ["O", 0.8295, 0.6646, 0.9589], ["O", 0.0496, 0.4351, 0.6964], ["B", 0.2474, 0.8575, 0.9082], ["Mg", 0.2442, 0.4709, 0.6992], ["O", 0.079, 0.2047, 0.7848], ["Mg", 0.4855, 0.916, 0.8675], ["B", 0.9779, 0.1006, 0.6699], ["Mg", 0.12, 0.4344, 0.7893], ["B", 0.8406, 0.0012, 0.6283], ["O", 0.1471, 0.7137, 0.7288], ["O", 0.5795, 0.547, 0.8741], ["O", 0.2867, 0.4262, 0.8773], ["O", 0.5508, 0.7518, 0.7642], ["O", 0.4956, 0.8119, 0.6686], ["Mg", 0.9931, 0.4996, 0.7317], ["Mg", 0.1514, 0.6279, 0.9443], ["B", 0.274, 0.3805, 0.9049], ["O", 0.3354, 0.7441, 0.758], ["Mg", 0.3972, 0.3294, 0.7074], ["O", 0.9974, 0.4805, 0.6214], ["Mg", 0.0713, 0.6835, 0.7982], ["O", 0.7123, 0.8682, 0.6199], ["Mg", 0.162, 0.4797, 0.854], ["O", 0.8138, 0.4603, 0.7172], ["O", 0.0108, 0.0098, 0.9589], ["B", 0.9589, 0.3201, 0.6818], ["O", 0.3613, 0.1938, 0.9638], ["O", 0.1123, 0.4117, 0.7489], ["O", 0.5196, 0.5199, 0.62], ["O", 0.6433, 0.6457, 0.6675], ["O", 0.6642, 0.9821, 0.9149], ["O", 0.1925, 0.0864, 0.7656], ["O", 0.4671, 0.5193, 0.9615], ["O", 0.4276, 0.7534, 0.8043], ["O", 0.123, 0.7666, 0.964], ["Mg", 0.8193, 0.9911, 0.9395], ["B", 0.8316, 0.4728, 0.7869], ["Mg", 0.8893, 0.537, 0.8531], ["O", 0.8864, 0.9775, 0.774], ["O", 0.8311, 0.2892, 0.6726], ["O", 0.3876, 0.6615, 0.7073], ["O", 0.2144, 0.302, 0.7221], ["Mg", 0.7269, 0.7987, 0.7843], ["O", 0.9534, 0.4457, 0.9591], ["B", 0.3271, 0.4926, 0.9535], ["O", 0.2476, 0.6818, 0.6709], ["O", 0.4935, 0.2103, 0.9239], ["B", 0.8742, 0.3075, 0.9464], ["O", 0.0179, 0.2373, 0.6746], ["O", 0.0695, 0.0568, 0.6769], ["B", 0.856, 0.8168, 0.7308], ["O", 0.3295, 0.1297, 0.7076], ["O", 0.7051, 0.4204, 0.8724], ["B", 0.5309, 0.1088, 0.8345], ["O", 0.3433, 0.6852, 0.8511], ["O", 0.7823, 0.8488, 0.9073], ["O", 0.8592, 0.666, 0.6206], ["Mg", 0.1825, 0.5396, 0.6361], ["B", 0.6508, 0.8547, 0.9022], ["O", 0.4687, 0.4212, 0.822], ["O", 0.2102, 0.3615, 0.9652], ["O", 0.9683, 0.777, 0.8042], ["O", 0.1986, 0.8434, 0.7719], ["O", 0.999, 0.8878, 0.7283], ["B", 0.9836, 0.7458, 0.6346], ["O", 0.2492, 0.2497, 0.9112]]}, "definitions": "The barrier for holes is the channel's valence edge less the insulator's, and that for electrons is the insulator's conduction edge less the channel's. By our own rule, the glass's valence edge passes over one filled level for every 20 anions, which in oxides usually puts it 0.2 to 0.7 eV under the highest, and with nitrogen can put it further. Its conduction edge passes over up to as many empty levels that are spread over fewer than ten atoms.", "run_times": ["r²SCAN and HSE06 on the channel's crystal (4 atoms): 11 s on 16 vCPUs (Intel Xeon).", "melt, quench and vibrations of the glass with PET-MAD, 6 runs (132 atoms): 3,853 to 4,611 s each on 4 vCPUs (AMD EPYC).", "r²SCAN relaxation of the glass in the DFT code, 6 runs (132 atoms): 146 to 517 s each on 16 vCPUs (AMD EPYC, Intel Xeon).", "levels of the glass in the DFT code, once with HSE06 and twice with dielectric-dependent PBE0, 6 runs (132 atoms): 343 to 592 s each on 16 vCPUs (Intel Xeon).", "melt and quench of the insulator on the channel with PET-MAD, 10 runs (320 atoms): 1,095 to 2,687 s each on 16 vCPUs (AMD EPYC, Intel Xeon).", "r²SCAN relaxation of the stack in the DFT code, 10 runs (410 atoms): 378 to 1,210 s each on 16 vCPUs (AMD EPYC, Intel Xeon)."]}